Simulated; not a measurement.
{"formula": "Bi2SnF8", "space_group": "C2/m", "property": "spin–orbit splittings at the band edges", "method": {"name": "r²SCAN with spin–orbit coupling", "program": "dft", "known_error": "In our tests on 11 semiconductors with no atom heavier than tellurium, r²SCAN's split-off energies were typically 5% under the measured ones (in Carrier and Wei, arXiv:cond-mat/0403409), while its gaps are usually too narrow, and its spin splittings have had only one test against measurement (Sakano et al., arXiv:1205.3005)."}, "notes": ["The bands, and so the gap, were made self-consistent with spin–orbit coupling, with no atom moved.", "The crystal has an inversion, which with time reversal keeps every level twofold, so no band's spins are split.", "Coordinates of k are in the reciprocal axes of the conventional cell.", "The remaining notes are on the crystal's structure and ground state.", "Without spin–orbit coupling, the gap in r²SCAN of a compound of Pb, Bi or Po can be far wider than the real one, as it is in PbTe and Bi₂Te₃.", "With spin–orbit coupling a gap in r²SCAN is usually too narrow, so it needn't be nearer the real one than the gap without."], "structure": {"cell": {"a": 7.122, "b": 10.517, "c": 4.349, "beta": 103.3}, "sites": [["Bi", "4g", 0, 0.3192, 0], ["Sn", "2c", 0, 0, 0.5], ["F", "4h", 0, 0.2386, 0.5], ["F", "4i", 0.359, 0, 0.6867], ["F", "8j", 0.1873, 0.1364, 0.0811]], "relaxed_in": "r²SCAN", "starting_structure": "a calculated one from the Alexandria database"}, "values": {"r²SCAN_gap_without_the_coupling_eV": 4.46, "r²SCAN_gap_with_the_coupling_eV": 3.83, "valence_top_at": "Γ", "conduction_bottom_at": "zone-boundary point k = (0.5, 0.5, −0.5)", "valence_spin_splitting_meV": 0, "valence_spin_splitting_coefficient_α_eV_Å": 0, "conduction_spin_splitting_meV": 0, "conduction_spin_splitting_coefficient_α_eV_Å": 0}, "ground_state": {"method": "r²SCAN", "program": "dft", "energy_above_hull_meV_per_atom": 73, "magnetic_order": "none"}, "notes_on_the_results": {"notes": ["Without the coupling, neither edge is a threefold level that lies clear of the other bands, so no split-off energy is given."]}, "run_times": {"this_property": ["r²SCAN+SOC single point with band energies (11 atoms, 72 k-points, with a search for the band edges over many further k-points): 17 s on 16 vCPUs (AMD EPYC)."]}}